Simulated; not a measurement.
{"series": "The hops that limit the travel of guests with a vacancy of Si in 3C-SiC, at the charge 0", "what_changes": "the guest", "about": "These values are gathered from the members' own records, and the series may have further members that aren't given here. A pair of members is compared in the methods that have both. The methods disagree on it if two put it in opposite orders, each by more than any stated margin, and it's otherwise too close to tell if one is within that margin. Signs are counted likewise. A percentage is null where the mean size is within the margin. Agreement between methods doesn't show that they're right.", "quantities": [{"quantity": "the migration volume, in Å³", "methods_and_checks": ["Plane-wave PAW DFT, from supercells' stresses, with each method on its own lattice. This kind missed its check against measurements. The main methods missed five measured migration volumes, all small, by 93% of their mean size on average. Only one was in a host with a gap, germanium, where r²SCAN has the right sign but over twice the size. No saddle's anisotropy was checked. A migration volume can depend on the supercell's size, mostly in oxides and Ge. In r²SCAN a larger supercell changed 13 of 77 migration volumes by over 10% and 0.5 Å³, with a median of 19% among those. Ten of them were among the 32 in oxides, and two among the five in Ge."], "members": [{"member": "As on a site of Si paired with a vacancy of Si", "note": "The atom that moves most is Si.", "r²SCAN": 9.7, "HSE06": 10.5, "PBEsol": 8.7}, {"member": "Ge on a site of Si paired with a vacancy of Si", "note": "The atom that moves most is Si.", "r²SCAN": 10.8, "HSE06": 11.1, "PBEsol": 10.3}, {"member": "P on a site of Si paired with a vacancy of Si", "note": "The atom that moves most is P.", "r²SCAN": 9.3, "HSE06": 9.0, "PBEsol": 8.9}, {"member": "S on a site of Si paired with a vacancy of Si", "note": "The atom that moves most is Si."}, {"member": "Sb on a site of Si paired with a vacancy of Si", "note": "The atom that moves most is Si.", "r²SCAN": 11.4, "HSE06": 12.5, "PBEsol": 10.5}, {"member": "Te on a site of Si paired with a vacancy of Si", "note": "The atom that moves most is Si."}]}]}